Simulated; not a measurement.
{"formula": "Co3Ni2", "space_group": "R-3m", "property": "relaxed structure and formation energy", "method": {"name": "r²SCAN", "program": "dft", "known_error": "On magnetic metals in our tests, it missed measured formation enthalpies by 0.08 eV per atom and volumes by 2% on average. Its competing phases and elements may have used one too. Put on one zero, their energies agreed within 0.13 meV per atom in nine of ten, but about one magnetic run in fifty ended in another state."}, "notes": ["A learned potential took the relaxation's first steps, and DFT finished it. No distortion of lower symmetry was looked for, except any that an order of spins or orbitals brings, so the crystal may be unstable against one.", "The hull is built from a list of measured and predicted phases of these elements, in the same method. Most of those were relaxed by a learned potential and then loosely by DFT, which in a few left the potential's cell as it was.", "In our tests the cohesive energies of 22 transition metals missed by 0.4 eV per atom on average, and a compound carries its elements' errors in proportion.", "The states at the Fermi level are averaged over about 0.1 eV.", "A label such as Co1 counts that element's sites, in the structure's order.", "The formation energy is relative to ferromagnetic fcc Co (lower in r²SCAN than its usual form) and ferromagnetic fcc Ni.", "r²SCAN puts the magnetic metals Cr, Fe and Co too low in energy beside many of their compounds, so one that has been made can seem unstable, most of all where that element is among its competing phases. In our tests, the formation energies of CoSb, Co₂P, Zr₂Co, HfCo₂, FeGe, FeSi and Cr₃Si lay about 0.1 to 0.2 eV per atom above measured ones, but those of Pt's alloys with Cr or Fe (CrPt₃, FePt, FePt₃ and Fe₃Pt) lay about as far below.", "r²SCAN can give a metal moments that are too large, or that the real one lacks, and can choose the wrong order."], "caution": "Some of these results are doubtful; see the notes after them.", "structure": {"cell": {"a": 2.459, "c": 30.414}, "sites": [["Co", "3a", 0, 0, 0], ["Co", "6c", 0, 0, 0.1994], ["Ni", "6c", 0, 0, 0.4]], "relaxed_in": "r²SCAN", "before_relaxation": {"source": "a calculated one from the Alexandria database", "space_group": "R-3m", "cell": {"a": 2.487, "c": 30.577}, "sites": [["Co", "3a", 0, 0, 0], ["Co", "6c", 0, 0, 0.1993], ["Ni", "6c", 0, 0, 0.4]]}}, "values": {"formation_energy_eV_per_atom": 0.014, "energy_above_hull_meV_per_atom": 37, "cohesive_energy_eV_per_atom": 4.68, "band_gap_eV": 0.0, "states_at_fermi_level_per_eV_per_atom": 0.79, "unenhanced_sommerfeld_coefficient_mJ_per_K2_per_mol_of_atoms": 1.87, "density_g_per_cm3": 9.2, "volume_Å3_per_atom": 10.62, "magnetic_order": "ferromagnetic", "kind_of_order_is_decided_in_this_method": true, "net_moment_μB_per_formula_unit": 6.89, "dimensions_of_bonding": 3, "is_polar": false, "nearest_neighbours_Å": {"Co–Co": 2.45, "Ni–Ni": 2.46}, "neighbours": {"Co1": "6 Co at 2.46 Å and 6 Ni at 2.48 Å [cuboctahedron]", "Co2": "9 Co (3 at 2.45 and 6 at 2.46 Å) and 3 Ni at 2.49 Å [cuboctahedron]", "Ni": "6 Ni at 2.46 Å and 6 Co (3 at 2.48 and 3 at 2.49 Å) [cuboctahedron]"}, "lowest_mixture_of_other_formulas": [{"formula": "CoNi", "space_group": "Pmma", "share_of_atoms": 0.6, "formation_energy_eV_per_atom": -0.024, "structure_is_from": "our own calculations"}, {"formula": "Co3Ni", "space_group": "P6_3/mmc", "share_of_atoms": 0.4, "formation_energy_eV_per_atom": -0.021, "structure_is_from": "the Materials Project"}], "energy_above_that_mixture_meV_per_atom": 37}, "measured": ["Measured on Co0.6Ni0.4 (alloy, Fm-3m): saturation moment per atom 1.33 μB."], "notes_on_the_results": {"notes": ["Another structure of this formula, one built by analogy with a form of Fe₃Ni₂, in space group P4/mmm, lies 17 meV per atom below the crystal. That structure has a formation energy of −0.003 eV per atom and 10.7 Å³ per atom, and is listed with 10 atoms in its primitive cell. On its own mesh of k-points, that structure's gap is zero in r²SCAN."]}, "run_times": {"relaxation_and_ground_state": ["The learned potential PET-OMat, first guess at the structure, which DFT may not use (5 atoms): 10 s on 4 vCPUs (Intel Xeon).", "r²SCAN single point, 12 runs: from 6 s (5 atoms, 196 k-points, spin-polarised) to 23 s (5 atoms, 1,600 k-points, spin-polarised) on 4 vCPUs (AMD EPYC), summing to 3.0 min.", "r²SCAN single point, 7 runs (spin-polarised): from 12 s (10 atoms, 512 k-points, light settings) to 24 s (20 atoms, 400 k-points, light settings) on 16 vCPUs (AMD EPYC), summing to 1.8 min.", "r²SCAN relaxation, 2 runs (5 atoms, 675 k-points, spin-polarised): 16 s (5 steps) and 17 s (7 steps) on 4 vCPUs (AMD EPYC).", "r²SCAN relaxation, 5 runs (spin-polarised): from 10 s (5 atoms, 1,600 k-points, 5 steps) to 54 s (20 atoms, 225 k-points, 7 steps) on 16 vCPUs (AMD EPYC), summing to 2.0 min.", "r²SCAN single point, 2 runs (spin-polarised, light settings): 34 s (5 atoms, 1,024 k-points) and 40 s (10 atoms, 512 k-points) on 4 vCPUs (AMD EPYC).", "r²SCAN single point, 2 runs (10 atoms, 512 k-points, spin-polarised, light settings): 2.3 to 3.9 min each on 16 vCPUs (AMD EPYC).", "r²SCAN single point with band energies (5 atoms, 1,600 k-points, bands at 525 k-points, spin-polarised): 15 s on 16 vCPUs (AMD EPYC).", "Together these used 3.1 vCPU-hours."]}}